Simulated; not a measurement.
{"property": "XPS core-level shifts at a defect", "host": "wurtzite ZnO", "formula": "ZnO", "space_group": "P6_3mc", "defect": "Si on a site of Zn next to Sn on a site of Zn", "symbol": "Si_Zn–Sn_Zn(+2)", "charge": 2, "series": ["Core-level shifts of Sn in wurtzite ZnO", "Core-level shifts of Si in wurtzite ZnO", "Core-level shifts of the host's atoms around a guest on a site of Zn next to Sn on a site of Zn in wurtzite ZnO"], "method": "Every value is calculated by DFT, and not measured, in the plane-wave PAW program VASP 6.6.1. The cell has 140 sites, on a lattice from r²SCAN in our DFT code, with one mean-value k-point, a cutoff of 410 eV, a finer grid for the density than usual and the PAW files O, Si_GW, Sn_d and Zn. The start is the lowest state of this charge in an earlier search of many sites, shapes and spins, in r²SCAN and HSE06. Its relaxation is in the meta-GGA r²SCAN, as a closed shell. That state's bonds, charges and core levels are used to choose at most three atoms, within 5.5 Å of the defect. On that structure, r²SCAN, the screened hybrid HSE06 and the GGA PBEsol give each one's binding energy as the difference of two total energies (ΔSCF), without and with a whole core hole. Its electron leaves the cell, the valence electrons relax, and the atoms and the other core electrons are held. The hole has no spin, and there is no spin–orbit coupling. Such an energy holds a constant of the PAW file, so only its shift is given, from a reference in the same supercell. Our own code aligns each cell with the perfect one by its far atoms' core levels, and takes out the potential of a charged defect's images, as Kumagai and Oba's point charges (Phys. Rev. B 89, 195205) in the crystal's calculated static permittivity. Bader charges are from critic2, with the smooth valence density summed in the whole density's basins, so they can differ from all-electron ones. The warm-ups start from neutral atoms' density, which in a charged cell draws a harmless warning from VASP's mixer (BRMIX).", "definitions": "A positive shift is to a higher binding energy. It's that between two peaks of one sample, with one Fermi level, in the limit of few defects. A defect that moves the Fermi level also moves all the peaks together, which isn't counted. A charged defect's own potential is counted, with no screening by free carriers or by a nearby defect of the other sign. The initial-state part is from the Kohn–Sham core level in the ground state, and the screening part is the rest, which is negative where the electrons screen the hole better than at the reference. The final state is the one that an SCF with a closed shell reached, and there are no satellites, widths or intensities. Few atoms lie beside a dilute defect, so a shift doesn't show that its peak could be seen. A small v is a vacancy.", "lab_check": "This method missed its lab check, whose mark was a mean miss of 25%. On 36 shifts of a host's atom with one or two known bonds changed, r²SCAN's mean miss was 0.63 eV, or 56% of the measured shifts' mean size (59% in HSE06 and 52% in PBEsol). Of the 34 that were measured at 0.3 eV or more, it gave 33 the right sign and 1 almost no shift, but it gave the smaller shift of Si–H in silicon the wrong sign. All are lines of O, C, Si, Ge or As, so no metal's line was checked, and none was measured at a lone defect in a bulk crystal. They are of the same bond at a surface, at an interface or in a film, where its strain, screening and charge differ. Our shift was too large in 13 of the 14 where our defect was charged (mostly O–H), and too small in 15 of the 22 where it was neutral. On 6 shifts between two forms of a guest, mostly in heavily doped or implanted samples, r²SCAN's mean miss was 2.55 eV (89%), with every sign right. Most of that miss is from two shifts in SiO₂ between forms of opposite charge, which it made about 2.5 times too large.", "known_error": "In our tests in r²SCAN, a cell about twice as large moved 35 shifts at 16 charged defects by a mean 0.02 eV (1.5% of their mean size) and at most 0.08, and 12 shifts at 6 neutral ones by a mean 0.04 eV (6%) and at most 0.15, at a deep defect in silicon. A cutoff of 600 eV with harder PAW files for the light elements moved 20 shifts by a mean 0.01 eV (0.7%). Like atoms' core levels in the perfect cells differ by up to 0.04 eV, and mostly by under 0.01, so a shift of under 0.1 eV means little. Searching 61 defects again, with three times the random moves, found a lower state at 7 of their 183 stable charges (4%).", "notes": ["In our tests on a few gas molecules, the frozen core of this PAW file for Si made Si 2p shifts about 10% larger than all-electron ΔSCF's in PySCF with bonds to F or Cl, and about 20% with bonds to O."], "lines": [{"line": "Sn 3d", "atom": "Sn1", "which": "the defect's own Sn", "neighbours_in_r²SCAN": "4 O at 2.10 to 2.58 Å", "Bader_charge_in_r²SCAN_e": 1.47, "against": "the line of Sn_Zn(+2) in the same crystal", "shift_eV": {"r²SCAN": -1.49, "HSE06": -1.7, "PBEsol": -1.27}, "agreement_between_methods": "The three methods agree on the sign. They span 0.43 eV, or 29% of their mean size.", "parts_in_r²SCAN_eV": {"initial_state": -1.17, "screening": -0.32}, "alignment_and_images_included_in_r²SCAN_eV": 0.05, "reference_sites_in_r²SCAN": [{"neighbours": "4 O at 1.97 to 1.99 Å", "Bader_charge_e": 2.32}]}, {"line": "Si 2p", "atom": "Si2", "which": "the defect's own Si", "neighbours_in_r²SCAN": "4 O at 1.62 to 1.67 Å", "Bader_charge_in_r²SCAN_e": 3.18, "against": "the line of Si_Zn(+2) in the same crystal", "shift_eV": {"r²SCAN": -0.26, "HSE06": -0.3, "PBEsol": -0.21}, "agreement_between_methods": "The three methods agree on the sign. They span 0.09 eV, or 35% of their mean size.", "parts_in_r²SCAN_eV": {"initial_state": -0.23, "screening": -0.03}, "alignment_and_images_included_in_r²SCAN_eV": 0.14, "reference_sites_in_r²SCAN": [{"neighbours": "4 O at 1.66 to 1.67 Å", "Bader_charge_e": 3.19}]}, {"line": "O 1s", "atom": "O3", "which": "the O whose bonds the defect changes most, or one of several such, which is on or near a site of its own, 1.6 Å from the nearest part of the defect", "neighbours_in_r²SCAN": "1 Si at 1.62 Å and 2 Zn at 2.05 Å", "Bader_charge_in_r²SCAN_e": -1.51, "against": "the line of O in the perfect crystal", "shift_eV": {"r²SCAN": 1.22, "HSE06": 1.24, "PBEsol": 1.2}, "agreement_between_methods": "The three methods agree on the sign. They span 0.04 eV, or 3% of their mean size.", "parts_in_r²SCAN_eV": {"initial_state": 0.95, "screening": 0.27}, "alignment_and_images_included_in_r²SCAN_eV": 0.92, "reference_sites_in_r²SCAN": [{"neighbours": "4 Zn at 1.97 to 1.98 Å", "Bader_charge_e": -1.27}]}], "structure_in_r²SCAN": {"shape": "One Sn lies on a 4-fold site of Zn, with 4 O at 2.10 to 2.58 Å. One Si lies on a 4-fold site of Zn, with 4 O at 1.62 to 1.67 Å. Those two atoms are 3.44 Å apart.", "largest_force_eV_per_Å": 0.03, "triplet_above_the_closed_shell_at_this_structure_and_k_point_eV": 1.52, "nearest_and_most_shifted_atoms": {"columns": "atom, x, y and z (Å from the defect's middle), Bader charge (e), and initial-state shift (eV; O 1s, Si 2p, Sn 3d and Zn 2p) from its own site in the perfect crystal, or for one of the defect's own atoms from its reference", "rows": ["Sn1 -0.799 -0.465 1.449 +1.47 -1.17", "Si2 0.800 0.465 -1.449 +3.18 -0.23", "O3 1.115 0.650 0.133 -1.51 +0.95", "O4 2.094 -0.412 -2.009 -1.49 +1.62", "O5 0.687 2.024 -2.012 -1.48 +1.61", "O6 -0.618 -0.352 -1.801 -1.50 +1.78", "O7 -2.595 0.331 0.702 -1.28 +1.22", "O8 -1.017 -2.417 0.698 -1.28 +1.22", "O9 -1.091 -0.623 3.532 -1.28 +0.84", "Zn10 0.632 0.372 3.978 +1.26 +0.89", "Zn11 2.327 -0.524 1.298 +1.27 +1.09", "Zn12 2.317 3.205 -1.273 +1.28 +1.02", "Zn13 3.931 0.408 -1.263 +1.28 +1.02", "O14 0.662 0.386 -4.587 -1.27 +0.76", "Zn15 0.707 2.291 1.292 +1.27 +1.09", "Zn16 2.282 -0.563 -4.058 +1.28 +0.87", "Zn17 -0.934 -0.529 -3.979 +1.27 +1.13", "Zn18 -2.565 0.408 -1.289 +1.28 +1.34", "Zn19 -0.930 -2.423 -1.294 +1.28 +1.33"]}, "references": {"Si_Zn(+2)": "One Si lies on a 4-fold site of Zn, with 4 O at 1.66 to 1.67 Å.", "Sn_Zn(+2)": "One Sn lies on a 4-fold site of Zn, with 4 O at 1.97 to 1.99 Å."}, "primitive_cell_Å": ["3.2354 0.0000 0.0000", "-1.6177 2.8020 0.0000", "0.0000 0.0000 5.2115"], "supercell_matrix": [[2, 4, -1], [1, -3, -1], [-4, -3, -1]], "nearest_image_Å": 12.4}, "run_times": ["r²SCAN relaxation in VASP, with core levels and a triplet's single point, 3 runs (140 atoms): 743 to 1,095 s each on 16 vCPUs (AMD EPYC, Intel Xeon).", "r²SCAN relaxation of the perfect cell in VASP, with core levels (140 atoms): 606 s on 16 vCPUs (AMD EPYC).", "r²SCAN single point in VASP, and its Bader charges in critic2, 4 runs (140 atoms): 429 to 525 s each on 16 vCPUs (AMD EPYC).", "r²SCAN single points without a core hole and with each, in VASP, from a semilocal warm-up, 4 runs (140 atoms): 648 to 1,401 s each on 16 vCPUs (AMD EPYC, Intel Xeon).", "HSE06 single point without a core hole, in VASP, from a semilocal warm-up, 4 runs (140 atoms): 999 to 1,741 s each on 16 vCPUs (AMD EPYC, Intel Xeon).", "HSE06 single point with a core hole, in VASP, from a semilocal warm-up, 6 runs (140 atoms): 1,401 to 1,996 s each on 16 vCPUs (AMD EPYC, Intel Xeon).", "PBEsol single points without a core hole and with each, in VASP, from a semilocal warm-up, 4 runs (140 atoms): 402 to 675 s each on 16 vCPUs (AMD EPYC).", "PBEsol single point without a core hole, in VASP, from a semilocal warm-up (140 atoms): 241 s on 16 vCPUs (AMD EPYC)."]}